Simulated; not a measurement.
{"formula": "PdGeF6", "space_group": "R-3", "property": "refractive index and optical absorption", "method": {"name": "r²SCAN by independent particles, moved to HSE06's gap, without excitons, local fields, phonons or spin–orbit coupling", "program": "dft", "known_error": "We have no test on magnets, and in our tests on 54 other crystals with direct gaps over 1.2 eV, it missed the refractive index measured below the gap by 3% on average."}, "notes": ["In a magnet one shift for all transitions is crude, and those within an ion's own shell, which colour many such crystals, are missing.", "The onsets share the error of HSE06's gap. In our one test on a magnet of a 4d or 5d metal HSE06's gap was about 2 eV wider than the measured one, and in 44 magnetic insulators of 3d metals it missed by 0.7 eV on average.", "The remaining notes are on the crystal's structure and ground state.", "r²SCAN can choose the wrong magnetic order, or give one to a crystal that really has none."], "caution": "The crystal's structure or ground state is in some doubt; see the notes after the results.", "values": {"refractive_index_at_long_wavelengths": 1.56, "electronic_permittivity": 2.43, "refractive_index_at_589_nm": 1.57, "refractive_index_at_589_nm_by_polarisation": {"across c": 1.57, "along c": 1.59}, "birefringence_at_long_wavelengths": 0.012, "birefringence_at_589_nm": 0.016, "abbe_number": 47, "onset_of_direct_absorption_at_1_per_μm_eV": 4.38, "onset_above_band_gap_eV": 0.05, "onset_of_direct_absorption_at_10_per_μm_eV": 5.29, "direct_absorption_at_589_nm_per_μm": 0, "efficiency_of_an_ideal_solar_cell_0.5_μm_thick_by_direct_absorption_percent": 0.0}, "structure": {"cell": {"a": 5.009, "c": 13.786}, "sites": [["Pd", "3a", 0, 0, 0], ["Ge", "3b", 0, 0, 0.5], ["F", "18f", -0.0012, 0.2935, 0.5754]], "relaxed_in": "r²SCAN", "starting_structure": "a calculated one, made by putting other elements into a structure from the Materials Project or the Crystallography Open Database and relaxing it with the learned potential PET-OMat"}, "ground_state": {"method": "r²SCAN", "program": "dft", "energy_above_hull_meV_per_atom": 0, "magnetic_order": "antiferromagnetic"}, "notes_on_the_results": {"notes": ["Every transition is moved up by 1.82 eV, which makes the least direct gap 4.36 eV, as in HSE06. The band gap in HSE06 is 4.33 eV, and without phonons nothing is absorbed between the two.", "The transition across r²SCAN's least direct gap is forbidden or nearly so: its Kane energy 2|p|²/m is under 0.01 eV. No transition at that point up to 3.0 eV higher has a mean Kane energy of 1 eV.", "The polarisations' onsets lie close together: their spread, from where one reaches 1 per μm to where all do, is 0.02 eV.", "Up to 11 eV, the mean ε₂, smoothed, has 5 peaks, of which the lowest in energy and the most prominent are 0.41 at 4.5 eV, 0.34 at 5.3 eV, 2.2 at 6.7 eV and 1.1 at 10.0 eV.", "The remaining notes are on the crystal's structure and ground state.", "Without a U, the gap in r²SCAN of a compound with moments on an open d shell can be several times too narrow."]}, "run_times": {"this_property": ["HSE06 single point (16 atoms, 32 k-points, spin-polarised): 16 s on 16 vCPUs (AMD EPYC).", "r²SCAN single point with independent-particle optics, 2 runs (16 atoms, 256 k-points, spin-polarised): 13 s (1 k-point for the optics, 35 empty bands) and 5.6 min (55 empty bands) on 16 vCPUs (AMD EPYC).", "Together these used 98 vCPU-minutes."]}}